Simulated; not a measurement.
{"formula": "NaTl2VCl6", "space_group": "C2/m", "property": "altermagnetism and spin splitting", "method": {"name": "r²SCAN+U+rVV10 (U = 1 eV on V)", "program": "dft", "known_error": "Its classing of a given order agreed with a second analysis for all 137 antiferromagnets in our tests, so it is as sure as the calculated order and structure."}, "notes": ["In the calculated order, spins are opposed in all of the V–V pairs at 6.53 Å and in none at 6.88 Å. The real crystal's pattern can be another.", "The values leave out spin–orbit coupling.", "The remaining notes are on the crystal's structure and ground state.", "In our tests on five chlorides and bromides, the gap in r²SCAN with a U was up to 1.5 eV too narrow.", "r²SCAN+U+rVV10 can choose the wrong magnetic order, or give one to a crystal that really has none.", "With a U, an order of the d orbitals can distort a crystal far more than it really does."], "caution": "The crystal's structure or ground state is in some doubt; see the notes after the results.", "values": {"is_altermagnet": false, "largest_spin_moment_within_a_sphere_μB": 1.74}, "structure": {"cell": {"a": 11.993, "b": 6.884, "c": 6.526, "beta": 90.65}, "sites": [["Na", "2a", 0, 0, 0], ["Tl", "4i", 0.3326, 0, 0.6712], ["V", "2c", 0, 0, 0.5], ["Cl", "4i", 0.1633, 0, 0.2893], ["Cl", "8j", 0.0813, 0.2453, 0.7127]], "relaxed_in": "r²SCAN+U+rVV10 (U = 1 eV on V)", "starting_structure": "a calculated one, made by putting other elements into a structure from the Materials Project or the Crystallography Open Database and relaxing it with the learned potential PET-OMat"}, "ground_state": {"method": "r²SCAN+U+rVV10", "program": "dft", "energy_above_hull_meV_per_atom": 19, "magnetic_order": "antiferromagnetic"}, "notes_on_the_results": {"notes": ["It isn't an altermagnet, since a translation takes one spin's atoms to the other's, which makes the two spins' bands the same at every k-point. None of the orders that were searched is one.", "The remaining notes are on the crystal's structure and ground state.", "The crystal's relaxation began in space group P-3m1 with 10 atoms in the primitive cell, and didn't keep that symmetry.", "The crystal lies 19 meV per atom above another structure of this formula, one from Alexandria in space group R-3."]}}